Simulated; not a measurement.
{"formula": "Ag2MgSnS4", "space_group": "P-42m", "property": "vacancy", "of": {"defect": "Sn vacancy", "charge": 0}, "method": {"name": "r²SCAN supercell, relaxed in a fixed cell", "program": "dft", "known_error": "In 25 pure metals the vacancy's energy was 0.3 eV from the measured one on average and up to 1.1 eV off, and five vacancies other than O's in compounds with a gap were 0.2 to 1.1 eV too low; no alloy or metallic compound was checked, and of magnetic compounds only two oxides, whose O vacancies were 0.3 and 0.9 eV too high."}, "notes": ["It is in a supercell of 64 atoms that repeats every 12.0 Å.", "In the compound the chemical potential of Sn is at most its element's, and wherever it is lower, the vacancy costs less by as much.", "Only the neutral defect was calculated, though in a crystal with a gap a charged one may cost less.", "The values leave out spin–orbit coupling.", "The remaining notes are on the crystal's structure and ground state.", "r²SCAN puts Cu's and Ag's filled d levels too high, so such a compound's gap is typically 0.6 to 1.1 eV too narrow, and can close."], "caution": "The crystal's structure or ground state is in some doubt; see the notes after the results.", "structure": {"cell": {"a": 5.65, "c": 5.98}, "sites": [["Ag", "2e", 0.5, 0, 0], ["Mg", "1b", 0.5, 0.5, 0.5], ["Sn", "1c", 0, 0, 0.5], ["S", "4n", 0.2471, 0.2471, 0.2653]], "relaxed_in": "r²SCAN", "starting_structure": "a calculated one, made by putting other elements into a structure from the Materials Project or the Crystallography Open Database and relaxing it with the learned potential PET-OMat"}, "values": {"formation_energy_with_its_atom_put_in_its_element_eV": 4.56, "the_same_with_no_atom_moved_eV": 6.11, "element_as": "grey Sn (space group Fd-3m)", "change_of_net_moment_muB": 0.0}, "ground_state": {"method": "r²SCAN", "program": "dft", "energy_above_hull_meV_per_atom": 22, "magnetic_order": "none"}, "notes_on_the_results": {"notes": ["Relaxing moves the nearest atoms: 4 S by 0.10 to 1.40 Å inwards. That counts only the distance from the site, and the whole move is up to 1.99 Å. The distances that shorten by 0.4 Å or more, to under 3.6 Å, are 2 S–S from 3.96 to 2.11 Å, 1 Ag–Ag from 4.00 to 3.07 Å, 5 Ag–Ag from 4.00 to 3.48 Å, 2 Ag–Mg from 4.11 to 3.53 Å and 2 S–S from 3.95 to 3.35 Å. Further out, 4 Ag move by 0.7 Å.", "The crystal's gap in r²SCAN is 0.94 eV, and the vacancy leaves 2.0 electrons in it, about 0.6 eV above the valence band. Further filled levels lie up to about 0.1 eV above the valence band.", "A learned potential (PET-OMat) gave DFT its first guess. It also pushed the atoms around this vacancy to look for other minima, and the lowest that it reached in that way led DFT to a higher form. Five further starting structures for DFT had a new bond or two between the vacancy's anions, or one anion moved into the empty site. One of the second kind gave the lowest form. The potential also relaxed nearby atoms of other elements into the empty site. Only its lowest result was a further starting structure for DFT, with one Mg moved in from 4.0 Å away. That gave no clearly lower form. No run began with a new bond between the anions around the site that the Mg left, which might lower the form with the moved Mg. Also relaxed: the same site from a starting structure with another element's atom in the empty site, 0.13 eV higher (its largest move is Mg's 3.81 Å and its shortest new contact is Mg–S at 2.47 Å); the same site from a starting structure with bonded anions, 0.26 eV higher (its largest move is S's 0.93 Å, its shortest new contact is S–S at 2.12 Å and its highest filled level lies about 0.3 eV above the valence band); the same site from a pushed guess, 0.44 eV higher (its largest move is S's 0.94 Å and its shortest new contact is S–S at 2.10 Å); the same site from its first guess, 0.81 eV higher; the same site from a starting structure with bonded anions, 1.07 eV higher; the same site from a starting structure with bonded anions, 1.82 eV higher.", "The remaining notes are on the crystal's structure and ground state.", "Another structure of this formula, one from Alexandria in space group I-4, lies 17 meV per atom below the crystal."]}, "run_times": {"this_property": ["The learned potential PET-OMat, relaxations of a supercell with a vacancy (63 atoms, 1 defect position): 61 s on 16 vCPUs (AMD EPYC).", "r²SCAN relaxation in a fixed cell, 18 runs (2×2×2 k-mesh): from 25 s (63 atoms, 7 steps) to 93 s (63 atoms, spin-polarised, 6 steps) on 16 vCPUs (AMD EPYC), summing to 15 min.", "r²SCAN single point, 28 runs (63 atoms): from 19 s to 3.8 min (both of those: 2×2×2 k-mesh, spin-polarised) on 16 vCPUs (AMD EPYC), summing to 21 min.", "r²SCAN single point, 3 runs: from 8 s (8 atoms, 64 k-points) to 41 s (63 atoms, 2×2×2 k-mesh) on 4 vCPUs (AMD EPYC), summing to 64 s.", "r²SCAN relaxation in a fixed cell (63 atoms, 2×2×2 k-mesh, 6 steps): 3.8 min on 4 vCPUs (Intel Xeon).", "r²SCAN relaxation in a fixed cell (63 atoms, 2×2×2 k-mesh, spin-polarised, 5 steps): 80 s on 16 vCPUs (Intel Xeon).", "r²SCAN single point, 6 runs (63 atoms, 2×2×2 k-mesh, spin-polarised): 1.9 to 12 min each on 4 vCPUs, summing to 36 min.", "r²SCAN single point (63 atoms, 45 k-points, spin-polarised): 6.0 min on 16 vCPUs (Intel Xeon).", "Together these used 15 vCPU-hours.", "Its runs, timed or not, include those on the perfect crystal, but not any shared ones behind its element's energy.", "Besides those, the learned potential PET-OMat, relaxations with an atom of another element moved into the empty site: 3 min on 16 vCPUs (Intel Xeon), for 64 vacancies at once."]}}